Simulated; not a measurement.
{"formula": "Sr2CuNiN2", "space_group": "Pmmm", "property": "optical response and colour of a metal", "method": {"name": "r²SCAN", "program": "dft", "known_error": "In our tests on 21 metals, its reflectance near 633 nm missed the measured one by 4 percentage points in the median, but by 19 to 28 in copper, TiN and AuAl₂, and in an earlier test by 38 in VN."}, "notes": ["The spectrum is that of independent particles, without local fields or spin–orbit coupling. The free electrons' damping isn't calculated, but taken as 0.1 eV. The transitions between bands are smeared by 0.1 eV, and their lifetimes, which would smooth peaks and dips, are left out.", "A reflectance is a flat surface's at normal incidence, and the colour is that of its mirror reflection in daylight. They and ε are means over polarisations. The film is free-standing and has that mean ε, and the sunlight is AM1.5G. The sphere is far smaller than the wavelength, and a value for a range is a mean over photon energy. The dip is the lowest clear local minimum from 390 to 750 nm, and its place is only rough.", "The lowest plasmon is taken as the first energy at which ε₁ rises through zero with an ε₂ under 2, or under 5 if that zero is sharp."], "caution": "Some of these results are doubtful; see the notes after them.", "values": {"unscreened_plasma_energy_of_free_electrons_eV": 3.02, "least_unscreened_plasma_energy_over_polarisations_eV": 0.89, "polarisation_of_plasmon_and_onset": "along a", "lowest_plasmon_eV": null, "interband_onset_eV": 0.45, "reflectance_percent": {"450 nm": 26, "550 nm": 26, "633 nm": 26, "650 nm": 27}, "permittivity_at_633_nm": {"ε1": 5.4, "ε2": 4.2}, "dip_in_reflectance": {"wavelength_nm": 420, "reflectance_percent": 24}, "interband_ε2": {"0.5 eV": 1.9, "0.75 eV": 4.4, "1 eV": 3.2, "1.25 eV": 2.8, "1.5 eV": 4.1, "2 eV": 4.1, "3 eV": 5.3, "5 eV": 4.9}, "colour_CIELAB": {"L*": 58, "a*": -1, "b*": 0, "C*": 1}, "sunlight_absorbed_by_an_opaque_piece_percent": 64, "daylight_through_a_10_nm_film_percent": 59, "width_of_hyperbolic_range_eV": 1.38, "absorption_of_a_small_sphere_in_water_um2_per_um3": {"400 to 700 nm": 15, "700 to 1350 nm": 11}, "mean_interband_ε2_from_800_to_2500_nm": 3.4}, "structure": {"cell": {"a": 3.573, "b": 3.744, "c": 7.595}, "sites": [["Sr", "2q", 0, 0, 0.2494], ["Cu", "1f", 0.5, 0.5, 0], ["Ni", "1h", 0.5, 0.5, 0.5], ["N", "1b", 0.5, 0, 0], ["N", "1g", 0, 0.5, 0.5]], "relaxed_in": "r²SCAN", "starting_structure": "a calculated one, made by putting other elements into a structure from the Materials Project or the Crystallography Open Database and relaxing it with the learned potential PET-OMat"}, "ground_state": {"method": "r²SCAN", "program": "dft", "energy_above_hull_meV_per_atom": 27, "magnetic_order": "none"}, "notes_on_the_results": {"notes": ["The free electrons' plasma energy is 3.02 eV (5.1 along a, 0.9 along b and 1.0 along c). The plasmon is given for light polarised along a, where the crystal conducts best. That polarisation's ε₁ first rises through zero at 1.97 eV, but with an ε₂ of 2.7 that is too damped to count as a plasmon. With such a loss a zero counts only if its width is under a fifth of its energy, and this one's width is 0.81 eV. That polarisation has no plasmon up to 24 eV. By axis, the lowest plasmons are: none under 8 eV (a zero at 1.97 eV is too damped) along a, none under 8 eV (a zero at 0.24 eV is too damped) along b and 5.55 eV (a zero at 0.29 eV is too damped) along c.", "Up to 8 eV, the mean ε₂ of the transitions between bands has local peaks of 4.5 at 0.8 eV, 6.1 at 2.6 eV and 7.9 at 3.9 eV. For light polarised along a, the ε₂ of the transitions between bands first reaches 1 at 0.45 eV.", "At 633 nm, depending on the polarisation, it reflects 24% along a, 29% along b and 26% along c, a contrast of 6 points by the unrounded values.", "Between 0.5 and 5 eV, a small sphere of it in water absorbs with its most prominent peak at 1.61 eV, where its cross-section for each volume is 28 μm² per μm³ and ε is −3.4 + 2.4i for the polarisation that absorbs most. By 5 eV that cross-section has risen further, to 67. The sphere's plasmon needs ε₁ near −3.5 and a small ε₂.", "From 0.3 eV, the lowest energy that is looked at, to 1.68 eV the crystal is hyperbolic: ε₁ is negative for one polarisation and positive for another, and in both larger in size than ε₂. The loss matters least at 0.46 eV, where ε is −104 + 26i along a, 9.1 + 2.5i along b and 6.9 + 2.2i along c. Its upper end is set by the negative ε₁, and just beyond it ε is −2.4 + 2.4i along a.", "Its free electrons move almost only along one direction. Such a metal often opens a gap by a Peierls distortion, which needs a larger cell or less symmetry than the relaxation allows."]}, "run_times": {"this_property": ["r²SCAN single point with independent-particle optics (6 atoms, 576 k-points, 288-point k-mesh for the optics, 80 bands, k·p interpolation between the k-points): 59 s on 4 vCPUs (AMD EPYC)."]}}